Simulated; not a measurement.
{"formula": "Ni5InSb", "space_group": "P4/mmm", "property": "band gap", "method": {"name": "HSE06, without phonons or spin–orbit coupling, but for the values that name the coupling", "program": "dft", "known_error": "In our tests HSE06 closed several narrow gaps, of up to 0.3 eV, and an optical one of 0.75 eV. A zero can also be false where the real crystal has a lower symmetry."}, "values": {"band_gap_eV": 0.0, "band_gap_with_spin_orbit_eV": 0.0}, "structure": {"cell": {"a": 3.732, "c": 6.987}, "sites": [["Ni", "1a", 0, 0, 0], ["Ni", "4i", 0, 0.5, 0.2589], ["In", "1c", 0.5, 0.5, 0], ["Sb", "1b", 0, 0, 0.5]], "relaxed_in": "r²SCAN", "starting_structure": "a calculated one from the Open Quantum Materials Database"}, "ground_state": {"method": "r²SCAN", "program": "dft", "energy_above_hull_meV_per_atom": 94, "band_gap_eV": 0.0, "band_gap_with_spin_orbit_eV": 0.0, "magnetic_order": "none"}, "notes_on_the_results": {"notes": ["When HSE06 is made self-consistent with spin–orbit coupling, there is still no gap."]}, "run_times": {"this_property": ["HSE06 single point with band energies (7 atoms, 144 k-points, bands at 7 k-points): 15 s on 16 vCPUs (AMD EPYC).", "r²SCAN+SOC single point with band energies (7 atoms, 294 k-points, with a search for the band edges over many further k-points): 24 s on 16 vCPUs (AMD EPYC).", "HSE06+SOC single point with band energies (7 atoms, 144 k-points, bands at 3 k-points): 2.2 min on 16 vCPUs (AMD EPYC).", "Together these used 45 vCPU-minutes."]}}